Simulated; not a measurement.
{"formula": "V(SO4)2Cl", "space_group": "C2/m", "property": "effective masses", "method": {"name": "r²SCAN+rVV10 without spin–orbit coupling or phonons, as the bare bands' conductivity masses, averaged over each edge's carriers at 300 K", "program": "The DFT code and BoltzTraP2 26.3.1", "known_error": "We have no test on magnets or on bands as narrow as its holes', whose masses depend strongly on the functional, and whose real carriers often hop as small polarons."}, "notes": ["The layers lie in the ab plane.", "A carrier's mass is the harmonic mean over directions.", "The distance to the next band is the least at one k-point, among the states within 0.1 eV of the edge.", "A density-of-states mass is that of one band with both spins which would hold as many carriers.", "The moments are held in their order, which a real crystal may have lost at 300 K. Another order, even of nearly the same energy, can halve or double a heavy mass.", "Values are capped at 50 mₑ. A heavier mass is only rough, and the interpolation's noise can make it far too light.", "Coordinates of k are in the reciprocal axes of the conventional cell.", "The remaining notes are on the crystal's structure and ground state.", "Without a U, the gap in r²SCAN+rVV10 of a compound with moments on an open d shell can be several times too narrow.", "r²SCAN+rVV10 can choose the wrong magnetic order, or give one to a crystal that really has none."], "caution": "Some of these results are doubtful; see the notes after them.", "values": {"electron_mass_mₑ": 2.9, "electron_masses_by_direction_mₑ": {"along b": 1.6, "along a": 2.5, "normal to the ab plane": "over 50"}, "electron_mass_within_layers_mₑ": 1.9, "electron_density_of_states_mass_mₑ": 5.6, "effective_density_of_conduction_states_at_300_K_per_cm3": 3.3e+20, "conduction_bottom_at": "zone-boundary point k = (1, 0, −1)", "distance_to_the_next_conduction_band_of_its_spin_eV": 0.0, "distance_to_the_conduction_bottom_of_the_other_spin_eV": 0.62, "hole_mass_mₑ": 7.0, "hole_masses_by_direction_mₑ": {"along b": 2.4, "at 6° from c": "over 50", "at 6° from the normal to the bc plane": "over 50"}, "hole_mass_within_layers_mₑ": 4.8, "hole_density_of_states_mass_mₑ": 9.6, "effective_density_of_valence_states_at_300_K_per_cm3": 7.5e+20, "valence_top_at": "near k = (0, 0.5, 0)", "distance_to_the_next_valence_band_of_its_spin_eV": 0.16, "distance_to_the_valence_top_of_the_other_spin_eV": 0.11}, "structure": {"cell": {"a": 7.964, "b": 5.137, "c": 9.395, "beta": 122.09}, "sites": [["V", "2a", 0, 0, 0], ["S", "4i", 0.4751, 0, 0.1917], ["Cl", "2c", 0, 0, 0.5], ["O", "4i", 0.2634, 0, 0.0443], ["O", "4i", 0.4962, 0, 0.351], ["O", "8j", 0.0704, 0.2664, 0.1663]], "relaxed_in": "r²SCAN+rVV10", "starting_structure": "a calculated one from the Alexandria database"}, "ground_state": {"method": "r²SCAN+rVV10", "program": "dft", "energy_above_hull_meV_per_atom": 111, "magnetic_order": "ferromagnetic", "kind_of_order_is_decided_in_this_method": false}, "notes_on_the_results": {"notes": ["Electrons, whose edge lies at the zone-boundary point k = (1, 0, −1): 1.59 mₑ along b, 2.45 along a and 76 normal to the ab plane, with a harmonic mean of 2.86. Within the layers the mass runs from 1.59 mₑ along b to 2.45 along a, with a harmonic mean of 1.93. Their density-of-states mass, that of one band with both spins which would hold as many carriers as all their valleys do, is 5.58 mₑ. At the edge's own wavevector, the next band of its spin lies 0.64 eV higher. Among the states within 0.1 eV of the edge, that vertical distance falls to zero. The other spin's edge lies about 0.62 eV higher.", "Holes, whose edge lies at a point near k = (0, 0.5, 0): 2.41 mₑ along b, 93 at 6° from c and 370 at 6° from the normal to the bc plane, with a harmonic mean of 7.01. Within the layers the mass runs from 2.41 mₑ along b to 170 along a, with a harmonic mean of 4.76, or 4.60 with the heavier counted as 50. Their density-of-states mass, that of one band with both spins which would hold as many carriers as all their valleys do, is 9.60 mₑ. At the edge's own wavevector, the next band of its spin lies 0.29 eV lower. Among the states within 0.1 eV of the edge, that vertical distance falls to about 0.16 eV. The other spin's edge lies about 0.11 eV lower.", "The gap of these bands, 0.53 eV, is well under HSE06's, 1.53, but HSE06 can overstate the gaps of such compounds, so either may be the nearer.", "The real crystal may be a metal, without these band edges.", "The remaining notes are on the crystal's structure and ground state.", "The crystal's relaxation moved far from the starting structure.", "The magnetic order is undecided, since the lowest states are too close to rank with confidence."]}, "run_times": {"this_property": ["r²SCAN+rVV10 single point with band energies, 5 runs (12 atoms, 240 k-points, spin-polarised): from 20 s (bands at 95 k-points) to 37 s (bands at 320 k-points) on 16 vCPUs (Intel Xeon), summing to 2.5 min.", "BoltzTraP2, band interpolation and Boltzmann transport (12 atoms, 6 bands, 619 irreducible k-points): 12 s on 4 vCPUs (AMD EPYC).", "Together these used 41 vCPU-minutes."]}}